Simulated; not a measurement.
{"property": "core-level binding energies and their shifts (XPS)", "surface": "bare Si₀.₅Ge₀.₅(100), with buckled dimers (p(2×2))", "species": "The face's own top atoms, with nothing added.", "structure_from": "r²SCAN+rVV10 in our DFT code relaxed it.", "series": ["Core levels of the bare (100) faces of group IV, changing the crystal", "Core levels of Si₀.₅Ge₀.₅(100), changing how the surface is ended"], "slab": "The slab was cut from the bulk crystal, with 7 atomic layers and an H-capped back. The lowest 2 layers and their H are held. Here its cell has 28 Si, 28 Ge and 16 H in all, on 1.22 nm². The alloy is one random arrangement, with each layer half Ge and every dimer Si–Ge, whereas Ge gathers at a real face.", "definition": "A binding energy is the energy that takes one electron out of that atom's core shell, with the other electrons relaxed and the nuclei held, as in the main line of an X-ray photoelectron spectrum (XPS). It counts from the clean face's vacuum level, with the substrate's own lines held where they are on the clean face, as spectra are aligned in practice. A measured spectrum counts from the sample's Fermi level, and so lies several eV lower, so it's the distances between the lines here, the substrate's included, that compare with one. A shift is this line less the other, so that a positive one is a higher binding energy. Its initial-state part is the change in the depth of the shell's Kohn–Sham level without a hole, and its final-state part is the rest, which is negative where the hole is better screened. Satellites, multiplets and vibrations are left out.", "method": "Plane-wave PAW DFT in VASP 6.6.1, in r²SCAN, HSE06 and PBEsol, all on that one structure, with a cutoff of 450 eV, real-space projectors, Gaussian smearing of 0.05 eV, a shifted 2×2 mesh, and the Coulomb kernel cut off across the vacuum. The PAW files are Si_GW, Ge_d and H. Each energy is the difference of two self-consistent total energies, with and without the hole (ΔSCF). The hole is spherical and has no spin, and the rest of the core is frozen. The runs have no spin. The electron leaves the slab. Our own classical correction turns the thin slab, with a hole in every cell, into a thick solid with one hole. It treats the hole as a charge in a layered dielectric (after Komsa and Pasquarello, Phys. Rev. Lett. 110, 095505, 2013), whose permittivity is the slab's own answer to a field in r²SCAN. With a hole the bands' fillings are held, with few or no empty bands, so VASP's warnings of too few bands and of their order are expected. The energy is minimised until a step gains under 3 meV, or for at most 16 steps (twice, if those still gain over 30), in PBEsol from the ground state's orbitals, and then in each other functional from the last one's. That aims at the state which grows out of the ground state, though where the hole pulls an empty level down, electrons can drift into it. Ge's 3d shell is in the valence, so a hole in its 3p shell stands in for one in 3d. HSE06 took one point of that mesh, plus r²SCAN's change from there to the whole mesh. Charges are Bader's, from critic2, and count the hole's own. They're only a rough guide to a shift, since a hole makes its atom's basin swell, and the border between two atoms of one element moves easily. A bond here is a distance within about 0.4 Å of the sum of two covalent radii.", "scale": "The calculation gives only differences, so each functional is made to match one measured line of each element, which no shift depends on: Ge 3d5/2 at 36.85 eV in GeH4 gas (our estimate from the unresolved doublet's 36.9 eV in Perry and Jolly, 1973, on a later calibration); Si 2p3/2 at 107.1 eV in SiH4 gas (our estimate from the 107.3 eV that Ozaki et al., 2016 give for Si 2p, which we take for the doublet's centre).", "known_errors": "Our lab check was on bare and ended faces of Si, Ge, diamond and SiC, small organic molecules on Si and Ge, and bare III–V faces. r²SCAN missed 31 measured shifts between two lines of one element in one sample by 0.12 eV on average, or 25% of their mean size (HSE06 by 0.12 eV and PBEsol by 0.14 eV), and by 0.6 at most, and had the right sign in 24 of the 25 of 0.2 eV or more. It missed 6 distances between lines of unlike elements by 0.17 eV on average, or 0.06% (HSE06 by 0.16 eV and PBEsol by 0.24 eV), and by 0.3 at most. In a change of those from one species or surface to another it missed by 0.23 eV, or 25% of the changes' mean size. That met our own marks. On the molecules by which we chose the PAW files, r²SCAN's shifts differed on average from those of all-electron PySCF, whose whole core relaxes, by 0.04 eV for Ge (1%; 5 molecules; 0.10 eV in the final-state part alone) and 0.18 eV for Si (7%; 6 molecules; 0.11 eV in the final-state part alone). In tests on a few insulators and semiconductors, a line moved by 0.03 eV on average and 0.16 at most with the holes twice as far apart, at the same coverage (21 holes, in PBEsol); by 0.03 eV on average and 0.10 at most with a thicker slab (9 holes, in PBEsol); by 0.01 eV on average and 0.08 at most with a finer k-mesh (15 holes, in PBEsol); by 0.03 eV on average and 0.13 at most with a cutoff of 600 eV and exact projectors (9 holes, in r²SCAN). Between our thin slabs of one compound, the distance of the substrate's own lines from each other varies by up to about 0.4 eV (0.7 in SrTiO₃). A line also depends on its structure: bonds 0.02 Å shorter moved one molecule's Hf 4f by 0.22 eV.", "substrate": {"about": "Its own lines are of a hole on one atom near the clean slab's middle, which is only 4 Å under its outermost atoms, moved by their initial-state shifts to the mean of that element's atoms there.", "binding_energy_eV": {"Si 2p3/2": {"r²SCAN": 104.21, "HSE06": 104.23, "PBEsol": 104.29}, "Ge 3d5/2": {"r²SCAN": 33.92, "HSE06": 33.94, "PBEsol": 33.93}}, "standard_deviation_of_those_atoms'_levels_in_r²SCAN_eV": {"Si": 0.13, "Ge": 0.08}, "electronic_permittivity_in_the_slab's_middle_in_r²SCAN": 13.9}, "lines": [{"line": "Ge 3d5/2", "atom": "Ge1", "which_is": "Ge bonded to Si and 2 Ge", "atoms_like_it_with_itself": 1, "bond_lengths_ang": {"Si": [2.46], "Ge": [2.52, 2.55]}, "height_over_the_clean_face's_outermost_heavy_atom_ang": 0.0, "binding_energy_eV": {"r²SCAN": 33.4, "HSE06": 33.47, "PBEsol": 33.48}, "shifts": [{"from": "the substrate's own line", "eV": {"r²SCAN": -0.52, "HSE06": -0.47, "PBEsol": -0.45}, "initial-state_part_in_r²SCAN_eV": -0.5, "final-state_part_in_r²SCAN_eV": -0.02}], "in_r²SCAN": {"bader_charge_without_and_with_the_hole_e": [0.06, -0.19], "correction_for_the_hole's_images_already_included_eV": 2.14}}, {"line": "Si 2p3/2", "atom": "Si2", "which_is": "Si bonded to 3 Ge", "atoms_like_it_with_itself": 1, "bond_lengths_ang": {"Ge": [2.35, 2.38, 2.44]}, "height_over_the_clean_face's_outermost_heavy_atom_ang": -0.9, "doubt": "Its energy was slow to settle, probably as electrons drifted into a level that the hole pulls down. So every functional's value may include some or all of that transfer, and a measured line may be split, or lie higher. ", "binding_energy_eV": {"r²SCAN": 104.36, "HSE06": 104.51, "PBEsol": 104.42}, "shifts": [{"from": "the substrate's own line", "eV": {"r²SCAN": 0.15, "HSE06": 0.28, "PBEsol": 0.13}, "initial-state_part_in_r²SCAN_eV": 0.49, "final-state_part_in_r²SCAN_eV": -0.34}], "in_r²SCAN": {"bader_charge_without_and_with_the_hole_e": [0.24, -0.48], "correction_for_the_hole's_images_already_included_eV": 2.12}}, {"line": "Ge 3d5/2", "atom": "Ge3", "which_is": "Ge bonded to 2 Si and Ge", "atoms_like_it_with_itself": 2, "bond_lengths_ang": {"Si": [2.45, 2.5], "Ge": [2.52]}, "height_over_the_clean_face's_outermost_heavy_atom_ang": 0.0, "binding_energy_eV": {"r²SCAN": 33.38, "HSE06": 33.45, "PBEsol": 33.45}, "shifts": [{"from": "the substrate's own line", "eV": {"r²SCAN": -0.54, "HSE06": -0.49, "PBEsol": -0.47}, "initial-state_part_in_r²SCAN_eV": -0.55, "final-state_part_in_r²SCAN_eV": 0.01}], "in_r²SCAN": {"bader_charge_without_and_with_the_hole_e": [0.02, -0.29], "correction_for_the_hole's_images_already_included_eV": 2.15}}, {"line": "Ge 3d5/2", "atom": "Ge4", "which_is": "Ge bonded to 3 Si", "atoms_like_it_with_itself": 1, "bond_lengths_ang": {"Si": [2.44, 2.46, 2.5]}, "height_over_the_clean_face's_outermost_heavy_atom_ang": 0.0, "binding_energy_eV": {"r²SCAN": 33.32, "HSE06": 33.39, "PBEsol": 33.4}, "shifts": [{"from": "the substrate's own line", "eV": {"r²SCAN": -0.6, "HSE06": -0.55, "PBEsol": -0.52}, "initial-state_part_in_r²SCAN_eV": -0.61, "final-state_part_in_r²SCAN_eV": 0.01}], "in_r²SCAN": {"bader_charge_without_and_with_the_hole_e": [-0.05, -0.41], "correction_for_the_hole's_images_already_included_eV": 2.15}}, {"line": "Si 2p3/2", "atom": "Si5", "which_is": "Si bonded to Si and 2 Ge", "atoms_like_it_with_itself": 2, "bond_lengths_ang": {"Si": [2.32], "Ge": [2.36, 2.45]}, "height_over_the_clean_face's_outermost_heavy_atom_ang": -0.9, "doubt": "Its energy was slow to settle, probably as electrons drifted into a level that the hole pulls down. So every functional's value may include some or all of that transfer, and a measured line may be split, or lie higher. ", "binding_energy_eV": {"r²SCAN": 104.31, "HSE06": 104.47, "PBEsol": 104.37}, "shifts": [{"from": "the substrate's own line", "eV": {"r²SCAN": 0.1, "HSE06": 0.24, "PBEsol": 0.08}, "initial-state_part_in_r²SCAN_eV": 0.43, "final-state_part_in_r²SCAN_eV": -0.33}], "in_r²SCAN": {"bader_charge_without_and_with_the_hole_e": [0.05, -0.73], "correction_for_the_hole's_images_already_included_eV": 2.12}}, {"line": "Si 2p3/2", "atom": "Si6", "which_is": "Si bonded to 2 Si and Ge", "atoms_like_it_with_itself": 1, "bond_lengths_ang": {"Si": [2.32, 2.33], "Ge": [2.46]}, "height_over_the_clean_face's_outermost_heavy_atom_ang": -0.9, "doubt": "Its energy was slow to settle, probably as electrons drifted into a level that the hole pulls down. So every functional's value may include some or all of that transfer, and a measured line may be split, or lie higher. ", "binding_energy_eV": {"r²SCAN": 104.28, "HSE06": 104.46, "PBEsol": 104.35}, "shifts": [{"from": "the substrate's own line", "eV": {"r²SCAN": 0.07, "HSE06": 0.23, "PBEsol": 0.05}, "initial-state_part_in_r²SCAN_eV": 0.39, "final-state_part_in_r²SCAN_eV": -0.32}], "in_r²SCAN": {"bader_charge_without_and_with_the_hole_e": [-0.14, -0.97], "correction_for_the_hole's_images_already_included_eV": 2.12}}, {"line": "Ge 3d5/2", "atom": "Ge7", "which_is": "Ge bonded to Si and 3 Ge", "atoms_like_it_with_itself": 3, "bond_lengths_ang": {"Si": [2.36], "Ge": [2.47, 2.51, 2.52]}, "height_over_the_clean_face's_outermost_heavy_atom_ang": -1.5, "binding_energy_eV": {"r²SCAN": 33.81, "HSE06": 33.85, "PBEsol": 33.83}, "shifts": [{"from": "the substrate's own line", "eV": {"r²SCAN": -0.11, "HSE06": -0.09, "PBEsol": -0.1}, "initial-state_part_in_r²SCAN_eV": -0.04, "final-state_part_in_r²SCAN_eV": -0.07}], "in_r²SCAN": {"bader_charge_without_and_with_the_hole_e": [-0.14, -0.57], "correction_for_the_hole's_images_already_included_eV": 2.13}}, {"line": "Si 2p3/2", "atom": "Si8", "which_is": "Si bonded to Si and 3 Ge", "atoms_like_it_with_itself": 1, "bond_lengths_ang": {"Si": [2.32], "Ge": [2.42, 2.44, 2.46]}, "height_over_the_clean_face's_outermost_heavy_atom_ang": -1.6, "binding_energy_eV": {"r²SCAN": 104.17, "HSE06": 104.2, "PBEsol": 104.26}, "shifts": [{"from": "the substrate's own line", "eV": {"r²SCAN": -0.03, "HSE06": -0.02, "PBEsol": -0.03}, "initial-state_part_in_r²SCAN_eV": 0.04, "final-state_part_in_r²SCAN_eV": -0.07}], "in_r²SCAN": {"bader_charge_without_and_with_the_hole_e": [0.24, -0.83], "correction_for_the_hole's_images_already_included_eV": 2.12}}], "agreement_of_the_functionals": {"shifts_whose_sign_they_agree_on": 4, "shifts_whose_sign_they_disagree_on": 0, "other_shifts_within_0.1_eV_of_zero_in_one_or_more": 4, "their_mean_span": "0.09 eV, or 35% of the shifts' mean size"}, "structure": {"about": "In Å, with z along the outward normal. The atoms with lines are numbered, and the slab's nearest atoms follow.", "cell_ang": [[11.067, 0.0, 0.0], [0.0, 11.067, 0.0], [0.0, 0.0, 20.0]], "atoms": ["Ge1 0.00 0.00 0.00", "Si2 2.49 2.98 -0.88", "Ge3 -4.79 -1.14 -0.01", "Ge4 0.75 4.49 -0.05", "Si5 -3.04 -2.61 -0.90", "Si6 3.81 -4.03 -0.93", "Ge7 -0.91 -1.80 -1.51", "Si8 1.73 -4.88 -1.55", "Si -3.84 -4.65 -1.69", "Si 4.64 -2.00 -1.70", "Ge 4.62 3.76 -1.52", "Ge 1.71 0.88 -1.67", "Ge 0.44 -3.34 -2.88", "Ge 3.15 -6.07 -3.15", "Si -1.72 1.51 -0.90", "Ge 5.56 -5.51 -0.05", "Si -0.89 3.56 -1.68", "Ge -2.37 -0.55 -3.13", "Ge -3.84 0.66 -1.50", "Si -5.14 -3.34 -3.18", "Si 0.37 2.22 -3.19"]}, "run_times": ["the ground state of a slab in VASP, in PBEsol and then r²SCAN, with its answer to a field (72 atoms): 588 s on 16 vCPUs (AMD EPYC).", "the ground state of a slab in VASP, in PBEsol and then r²SCAN and then HSE06 (72 atoms): 1,066 s on 16 vCPUs (AMD EPYC).", "a core hole of a slab in VASP, in PBEsol and then r²SCAN, 10 runs (72 atoms): 225 to 449 s each on 16 vCPUs (AMD EPYC, Intel Xeon).", "a core hole of a slab in VASP, in PBEsol and then r²SCAN and then HSE06, 10 runs (72 atoms): 653 to 1,139 s each on 16 vCPUs (AMD EPYC, Intel Xeon)."]}